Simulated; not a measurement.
{"formula": "CaYCr2O8", "space_group": "F222", "property": "refractive index and optical absorption", "method": {"name": "r²SCAN+U by independent particles, moved to HSE06's gap, without excitons, local fields, phonons or spin–orbit coupling", "program": "dft", "known_error": "We have no test on magnets, and in our tests on 54 other crystals with direct gaps over 1.2 eV, it missed the refractive index measured below the gap by 3% on average."}, "notes": ["HSE06 can hold up moments and open a false gap in a compound that is really a metal, as many with one d electron or a mixed valence are.", "The onsets share the error of HSE06's gap. In our tests on 44 magnetic insulators of 3d metals, HSE06 missed the measured gap, mostly an edge of absorption, by 0.7 eV on average, and was usually too wide.", "Coordinates of k are in the reciprocal axes of the conventional cell.", "The remaining notes are on the crystal's structure and ground state.", "r²SCAN+U can choose the wrong magnetic order, or give one to a crystal that really has none.", "With a U, an order of the d orbitals can distort a crystal far more than it really does."], "caution": "Some of these results are doubtful; see the notes after them.", "structure": {"cell": {"a": 6.251, "b": 10.078, "c": 10.126}, "sites": [["Ca", "4a", 0, 0, 0], ["Y", "4d", 0.25, 0.25, 0.75], ["Cr", "4b", 0, 0, 0.5], ["Cr", "4c", 0.25, 0.25, 0.25], ["O", "16k", 0.0854, 0.161, 0.1602], ["O", "16k", 0.1662, 0.0911, 0.596]], "relaxed_in": "r²SCAN+U (U = 1 eV on Cr)", "starting_structure": "a calculated one from the Alexandria database"}, "values": {"refractive_index_at_long_wavelengths": 2.23, "electronic_permittivity": 4.98, "refractive_index_at_589_nm": 0.92, "refractive_index_at_589_nm_by_polarisation": {"along a": 1.21, "along b": 1.11, "along c": 0.44}, "birefringence_at_long_wavelengths": 0.052, "birefringence_at_589_nm": 0.771, "abbe_number": null, "onset_of_direct_absorption_at_1_per_μm_eV": 1.83, "onset_above_band_gap_eV": 0.32, "onset_of_direct_absorption_at_10_per_μm_eV": 1.87, "direct_absorption_at_589_nm_per_μm": 29, "efficiency_of_an_ideal_solar_cell_0.5_μm_thick_by_direct_absorption_percent": 15.5}, "ground_state": {"method": "r²SCAN+U", "program": "dft", "energy_above_hull_meV_per_atom": 21, "magnetic_order": "ferromagnetic", "kind_of_order_is_decided_in_this_method": false}, "notes_on_the_results": {"notes": ["Every transition is moved up by 1.51 eV, which makes the least direct gap 1.83 eV, as in HSE06. The band gap in HSE06 is 1.51 eV, and without phonons nothing is absorbed between the two.", "The transition across r²SCAN+U's least direct gap, at the zone-boundary point k = (0, 1, 1), is forbidden or nearly so: its Kane energy 2|p|²/m is under 0.01 eV. No transition at that point up to 3.0 eV higher has a mean Kane energy of 1 eV. But absorption is strong just above that gap, so the transition across the least direct gap doesn't describe the edge.", "Up to 9 eV, the mean ε₂, smoothed by 0.1 eV, has 5 peaks, of which the lowest in energy and the most prominent are 8.1 at 2.0 eV, 3.9 at 5.6 eV, 5.2 at 7.6 eV and 5.7 at 8.6 eV.", "Light of 589 nm lies above the direct gap, so the index there is the real part of a complex one, which we haven't tested and which can change fast with the wavelength. The mean index doesn't rise from 656 nm to 486, where it is 4.03 and 1.80, so it has no Abbe number.", "The mean indices, the absorption, its onsets and the efficiency are from n and k averaged over the three principal polarisations, whose permittivities are the eigenvalues of the complex tensor. The electronic permittivity is the mean of those eigenvalues in the static limit, and so needn't be the mean index squared. At 589 nm the three polarisations have indices of 0.44, 1.11 and 1.21, and coefficients 4πk/λ of 34, 45 and 7.0 per μm. Where the polarisations differ much, a real film or powder can be far from their mean, depending on its grains' size and orientation. For the first polarisation, ε₁ is negative, and a flat face would reflect 62% of the light, so the coefficient says how fast light dies away inside the crystal, and not how much of a beam is absorbed. Strong transitions at lower photon energies push at least one polarisation's ε₁ near or below zero there. Local fields and those transitions' lifetimes would move and weaken that resonance, so the values at this wavelength are only rough.", "Sunlight (AM1.5G) offers 28.7 mA/cm² above the band gap of 1.51 eV, of which a film 500 nm thick on a mirror, with no reflection at its front, absorbs 14.2 by direct transitions. With only the radiative loss of a perfect absorber with that gap, a film's efficiency would be 15.5%. With so indirect a gap a real film also absorbs with a phonon's help, as silicon does, and could be far more efficient. That is as uncertain as the absorption near the edge.", "The shift exceeds the gap that it corrects, so the strength of the absorption near the edge is uncertain. Where that absorption is strong, the index is uncertain too, even at long wavelengths. In a magnet one shift for all transitions is crude, and those within an ion's own shell, which colour many such crystals, are missing.", "The remaining notes are on the crystal's structure and ground state.", "The crystal's structure is within 0.1 Å of space group I-4m2.", "The crystal's relaxation began in space group I-4m2 with 12 atoms in the primitive cell, and didn't keep that symmetry.", "The magnetic order is undecided, since the lowest states are too close to rank with confidence.", "In our tests on oxides of tetravalent or pentavalent Cr, so narrow a gap in r²SCAN with a U was typically a quarter of HSE06's. So it may be several times too narrow, though the only one that we could set against measurement was too wide."]}, "run_times": {"this_property": ["HSE06 single point with band energies (12 atoms, 45 k-points, bands at 7 k-points, spin-polarised): 60 s on 16 vCPUs (AMD EPYC).", "r²SCAN+U single point with independent-particle optics (12 atoms, 240 k-points, 120-point k-mesh for the optics, 105 bands, k·p interpolation between the k-points, spin-polarised): 2.4 min on 4 vCPUs (AMD EPYC).", "r²SCAN+U single point with independent-particle optics (12 atoms, 240 k-points, 1 k-point for the optics, 35 empty bands, spin-polarised): 2.3 min on 4 vCPUs (AMD EPYC).", "Together these used 35 vCPU-minutes."]}}